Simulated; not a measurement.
{"formula": "AgZnPO4", "space_group": "P2_1/c", "property": "point defect", "of": {"defect": "C on O's site", "site": ["O", "4e", 0.3509, 0.671, 0.1155]}, "method": {"name": "HSE06 supercell at one k-point, with the atoms held where r²SCAN left them after a search in PBEsol, and corrected for its size", "program": "VASP 6.6.1, with our DFT code for the band gap and the permittivities, and pydefect 0.10.1 for the correction"}, "notes": ["Only the nearest neighbours are listed, so longer bonds may be left out.", "The remaining notes are on the crystal's structure and ground state.", "r²SCAN puts Cu's and Ag's filled d levels too high, so such a compound's gap is typically 0.8 to 1.5 eV too narrow, and can close."], "caution": "Some of these results are doubtful; see the notes after them.", "structure": {"cell": {"a": 5.119, "b": 10.447, "c": 8.871, "beta": 124.08}, "sites": [["Ag", "4e", 0.1705, 0.1058, 0.4843], ["Zn", "4e", 0.3429, 0.6579, 0.5262], ["P", "4e", 0.3853, 0.1059, 0.2066], ["O", "4e", 0.0709, 0.1221, 0.1905], ["O", "4e", 0.3509, 0.671, 0.1155], ["O", "4e", 0.351, 0.1645, 0.0377], ["O", "4e", 0.4771, 0.5371, 0.7237]], "relaxed_in": "r²SCAN", "starting_structure": "a measured one from the Crystallography Open Database"}, "values": {"host_band_gap_eV": 3.59, "stable_charges": null, "transition_levels": [{"charges": "+2/+1", "above_valence_band_eV": null, "below_conduction_band_eV": null}, {"charges": "+1/0", "above_valence_band_eV": null, "below_conduction_band_eV": null}, {"charges": "0/-2", "above_valence_band_eV": null, "below_conduction_band_eV": null}]}, "ground_state": {"method": "r²SCAN", "program": "our DFT code", "energy_above_hull_meV_per_atom": 0, "magnetic_order": "none"}, "notes_on_the_results": {"notes": ["Charges from +2 to −2 were calculated, in a supercell of 112 atoms whose images lie 12.5 Å apart. There, at one mean-value k-point, away from Γ, VASP relaxed 18 defect structures with PBEsol, and then, with r²SCAN, the best at each charge that the defect held. A relaxation stops, often at its first step in the second functional, once it is predicted to gain under 4 meV more in the first or 8 meV in the second, and that gain is counted. One that runs out of steps may have up to 50 meV left. The size correction (after Kumagai and Oba) uses a static permittivity of 5.9 to 7.4 by axis. Of three sites it is on the one that is lowest at a charge of −2, by 0.48 and 0.75 eV in PBEsol. Its other charges were started only there, and on another site its levels may differ. Of the four sites that O has, only three were calculated.", "VASP then ran HSE06 on four of the defect's structures and on the perfect cell, with the atoms held. Those are the states that were stable in r²SCAN or might become so, and the hybrid hasn't tested any other charge. The valence-band top is the perfect cell's highest level, moved by r²SCAN's step from its k-point to the true top, and the gap of 3.6 eV is HSE06's by our DFT code.", "As the Fermi level rises through the gap, the defect's charge seems to go from +2 to +1, then 0, then −2. (+2/+1) isn't settled, and came out 0.38 eV above the valence-band top and 3.21 eV below the conduction-band bottom. (+1/0) isn't settled, and came out 0.68 eV above the valence-band top and 2.91 eV below the conduction-band bottom. (0/−2) isn't settled: at a charge of −1, the search for a trapped hole found only one that has at most a quarter of its orbital on any one atom, and whose depth this method can't give. Such a carrier can still be a small polaron that one atom shares with its neighbours. By r²SCAN or r²SCAN+rVV10, with the self-interaction taken out, most that we examined had over two thirds of their orbital on seven atoms. Whatever that state's energy, the charges 0 and −2 cross 2.74 eV above the valence-band top and 0.85 eV below the conduction-band bottom. The charge of 0 may not be stable at all, since the state at a charge of −1 may lie lower.", "Counting from the valence-band top, the study from r²SCAN's energies, in the same gap, has (+1/0) at 0.95 eV; (0/−2) unsettled at 2.79 eV. Not all of that study's levels are settled.", "At a charge of −2, it has 1 P at 1.71 Å, 1 Zn at 1.92 Å and 3 Ag at 2.06 to 2.37 Å, where O had 1 P at 1.55 Å, 1 Zn at 1.95 Å and 1 Ag at 2.39 Å, and lies 0.5 Å off the site, and one Ag atom has moved 1.6 Å off its site. At a charge of 0, it has 1 P at 1.76 Å, 1 Zn at 2.00 Å and 3 Ag at 2.15 to 2.46 Å, where O had 1 P at 1.55 Å and 1 Zn at 1.95 Å, and lies 0.5 Å off the site, and one Ag atom has moved 0.8 Å off its site. At a charge of +1, with one unpaired electron and 59% of the atoms' spin on one C and one Ag, it has 1 P at 1.78 Å, 1 Zn at 2.13 Å and 3 Ag at 2.20 to 2.38 Å, where O had 1 P at 1.55 Å, 1 Zn at 1.95 Å and 1 Ag at 2.39 Å, and lies 0.6 Å off the site. At a charge of +2, it has 1 O at 1.40 Å, where O had 1 P at 1.55 Å and 1 Zn at 1.95 Å (of which 1 Zn is now 4.14 Å away and 1 P is now 1.75 Å away), and lies 1.5 Å off the site, and one Zn atom has moved 0.8 Å away from the defect's site.", "HSE06 often makes so wide a gap too narrow, by a few tenths of an eV or, in the widest, by over 2 eV, so levels may lie further from one edge or both than is given, and one just inside the true gap may be missed.", "The remaining notes are on the crystal's structure and ground state.", "An estimate puts this formula's other structure higher. It rests on a stored DFT result in our DFT code's r²SCAN+rVV10, shifted by a fit to the scale of our DFT code's r²SCAN. Only the shift depends on a structure that a learned potential relaxed."], "on_the_method": {"known_error": "Only two deep acceptors' levels were checked, which were 0.06 and 0.13 eV deeper than measured."}}, "run_times": {"this_property": ["Our DFT code, r²SCAN single point (28 atoms, 36 k-points): 16 s on 4 vCPUs (Intel Xeon Platinum 8488C).", "Our DFT code, HSE06 single point with band energies (28 atoms, 45 k-points, bands at 3 k-points): 7.2 min on 16 vCPUs (Intel Xeon).", "Our DFT code, r²SCAN single point with band energies (28 atoms, 72 k-points, bands at 4 k-points): 6 s on 16 vCPUs (AMD EPYC).", "Our DFT code, r²SCAN DFPT Γ-point phonons, permittivity and Born charges with their ground state (28 atoms, 54 k-points, further k-points of its own for the field's response): 3.5 min on 16 vCPUs (AMD EPYC).", "pydefect, finite-size charge corrections, 26 runs: 2 to 4 s each on 4 vCPUs, summing to 67 s.", "Its runs, timed or not, include those on the perfect crystal, and the semilocal search for the defect's structures."]}}